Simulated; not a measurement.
{"formula": "Np(BH4)4", "space_group": "P4_2/nmc", "property": "band gap", "method": {"name": "HSE06, without phonons or spin–orbit coupling", "program": "dft", "known_error": "We have no test on such magnets, and in our tests on four magnetic dioxides of actinides HSE06 missed the measured gap by 0.3 eV on average."}, "notes": ["The least direct gap is taken within one spin.", "Spin–orbit coupling, which is left out, splits a partly filled f shell, and may change this gap markedly.", "The remaining notes are on the crystal's structure and ground state.", "A partly filled 5f shell has several states in r²SCAN, and a calculation can end in one that is up to 0.1 eV per atom above the lowest, with another gap and another ranking of the magnetic orders.", "The ground state's moments on neptunium are the spins alone, without the orbital moments that spin–orbit coupling brings. The real moments on neptunium, and their order, may be quite different, or they may vanish.", "r²SCAN puts the filled 5f levels of neptunium too high and the empty ones too low, so the real gap may be much wider than r²SCAN's.", "r²SCAN+rVV10 can choose the wrong magnetic order, or give one to a crystal that really has none."], "caution": "The crystal's structure or ground state is in some doubt; see the notes after the results.", "structure": {"origin_choice": 2, "cell": {"a": 8.391, "c": 5.905}, "sites": [["Np", "2a", 0.75, 0.25, 0.75], ["B", "8g", 0.25, 0.5154, 0.0009], ["H", "8g", 0.25, 0.0171, 0.2077], ["H", "8g", 0.25, 0.0972, 0.8788], ["H", "16h", 0.1059, 0.6326, 0.5242]], "relaxed_in": "r²SCAN+rVV10", "starting_structure": "a measured one from the Crystallography Open Database"}, "values": {"band_gap_eV": 3.84, "gap_type": "indirect, but nearly direct", "valence_top_at": "Γ", "conduction_bottom_at": "M", "least_direct_gap_eV": 3.86, "least_direct_gap_at": "Γ", "band_gap_with_spin_orbit_eV": null}, "ground_state": {"method": "r²SCAN+rVV10", "program": "dft", "energy_above_hull_meV_per_atom": 51, "band_gap_eV": 1.6, "band_gap_with_spin_orbit_eV": 1.53, "magnetic_order": "ferromagnetic", "kind_of_order_is_decided_in_this_method": false}, "notes_on_the_results": {"notes": ["Both edges belong to the majority spin.", "HSE06 with spin–orbit coupling isn't set up here for magnets. The change that the coupling makes in r²SCAN+rVV10 would leave a gap of 3.77 eV, but what it does to this partly filled shell there needn't hold in HSE06.", "The remaining notes are on the crystal's structure and ground state.", "Its volume ends 6% smaller than in the measured structure from which it began. The calculation leaves out thermal and zero-point expansion.", "The magnetic order is undecided, since the lowest states are too close to rank with confidence.", "A distortion to a lower symmetry strains the crystal by up to 2.1% and shifts atoms by up to 0.06 Å, which is averaged out in the structure that is given."]}, "run_times": {"this_property": ["HSE06 single point with band energies, 2 runs (42 atoms, 16 k-points, bands at 1 k-point, spin-polarised): 2.1 to 2.3 min each on 16 vCPUs (AMD EPYC).", "PBEsol+U single point, 2 runs (42 atoms, 8 k-points, spin-polarised): 10 to 12 s each on 4 vCPUs (AMD EPYC).", "PBEsol+U search for the lowest filling of the orbitals (42 atoms, 8 k-points, spin-polarised, light settings): 49 s on 4 vCPUs (AMD EPYC).", "Together these used 75 vCPU-minutes."]}}